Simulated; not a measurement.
{"series": "The resistance of the (31-43) twin boundary in WC type conductors", "what_changes": "the conductor, and with it any crystal structure and the boundary's lowest form, such as which element lies on its plane", "about": "These values are gathered from the members' own records, and the series may have further members that aren't given here. A pair of members is compared in the methods that have both. The methods disagree on it if two put it in opposite orders, each by more than any stated margin, and it's otherwise too close to tell if one is within that margin. Signs are counted likewise. A percentage is null where the mean size is within the margin. Agreement between methods doesn't show that they're right.", "quantities": [{"quantity": "the specific resistance at 300 K, in fΩ m²", "methods_and_checks": [{"for": ["MoP (WC type)", "TaN (WC type)"], "about": "Landauer transmission from plane-wave DFT, in r²SCAN, PBEsol and LAK (the meta-GGA of Lebeda, Aschebrock and Kümmel), across one flat, ordered boundary that r²SCAN relaxed from potentials' proposals. The resistance leaves out the perfect crystals' ballistic one. We found no usable measurement of the resistance of a boundary or fault in such a compound. On elemental metals' clean boundaries this method missed its lab check, as in earlier studies, since real polycrystals resisted up to several times as much."}, {"for": ["WC (WC type)"], "about": "Landauer transmission from plane-wave DFT, in r²SCAN, PBEsol, LAK (the meta-GGA of Lebeda, Aschebrock and Kümmel) and PBEsol+SOC (with spin–orbit coupling), across one flat, ordered boundary that r²SCAN relaxed from potentials' proposals. The resistance leaves out the perfect crystals' ballistic one. We found no usable measurement of the resistance of a boundary or fault in such a compound. On elemental metals' clean boundaries this method missed its lab check, as in earlier studies, since real polycrystals resisted up to several times as much."}], "members": [{"member": "MoP (WC type)", "r²SCAN": 1.93, "PBEsol": 1.84, "LAK": 2.02}, {"member": "TaN (WC type)", "note": "Few or none of the search's random starts led straight to this form, so a lower one may well exist. In r²SCAN, PBEsol and LAK: a crystal has few channels. ", "r²SCAN": 82.9, "PBEsol": 70.3, "LAK": 90.1}, {"member": "WC (WC type)", "r²SCAN": 10.7, "PBEsol": 9.06, "LAK": 12.7, "PBEsol+SOC": 9.34}], "agreement": {"margin": 0.02, "all methods": {"on_each_member's_sign": {"agree": 3, "disagree": 0}, "on_each_pair's_order": {"agree": 3, "disagree": 0}}, "PBEsol against r²SCAN": {"on_each_member's_sign": {"agree": 3, "disagree": 0}, "on_each_pair's_order": {"agree": 3, "disagree": 0}, "mean_difference": -4.78, "mean_absolute_difference_as_percent_of_the_mean_size": 15.0, "mean_absolute_difference_in_changes_between_members_as_percent_of_their_mean_size": 15.5}, "LAK against r²SCAN": {"on_each_member's_sign": {"agree": 3, "disagree": 0}, "on_each_pair's_order": {"agree": 3, "disagree": 0}, "mean_difference": 3.1, "mean_absolute_difference_as_percent_of_the_mean_size": 9.7, "mean_absolute_difference_in_changes_between_members_as_percent_of_their_mean_size": 8.8}}}]}